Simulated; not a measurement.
{"formula": "Zr8Rh3Ag", "space_group": "P4/mmm", "property": "Bader charges", "method": {"name": "r²SCAN, with Bader's analysis of an all-electron density by linearised augmented plane waves (LAPW), on the structure that was relaxed by PAW", "program": "The DFT code, after a first analysis in the DFT code", "known_error": "LAPW is used since a first analysis by PAW showed a very flat density between the atoms. There a small change of the density can create, remove or multiply the electrons outside the atoms, and the DFT code warns that even a small error or strain can change an atom's charge by over 1 e. We give no figure for LAPW's own error, and these values are for one functional, one volume and one k-mesh, and for its default basis. A larger basis can still change or remove a faint maximum."}, "notes": ["Sites are numbered by element in the order of the structure's list, and are given only where an element's atoms differ by 0.05 e or more.", "A Bader charge is not an oxidation state: in a salt it's usually smaller, and in an alloy it also counts how the atoms share the space.", "Our own script averages the atoms' charges, and gives any maximum of the density on a bond between two like atoms of a non-metal or metalloid to those atoms.", "Electrons between the atoms, as in an electride, count as an atom's unless the density has a maximum there."], "values": {"mean_charges_e": {"Zr": 0.83, "Rh": -1.69, "Ag": -1.17}, "charges_of_unlike_sites_e": {"Zr1": 0.93, "Zr2": 1.01, "Zr3": 0.93, "Zr4": 0.44}, "mean_basin_volumes_Å3": {"Zr": 17.7, "Rh": 23.2, "Ag": 24.3}, "electrons_outside_the_atoms_per_formula_unit": 0.38}, "structure": {"cell": {"a": 3.297, "c": 21.868}, "sites": [["Zr", "2g", 0, 0, 0.1677], ["Zr", "2g", 0, 0, 0.3174], ["Zr", "2h", 0.5, 0.5, 0.0748], ["Zr", "2h", 0.5, 0.5, 0.412], ["Rh", "1a", 0, 0, 0], ["Rh", "2h", 0.5, 0.5, 0.2424], ["Ag", "1b", 0, 0, 0.5]], "relaxed_in": "r²SCAN", "starting_structure": "a calculated one, made by putting other elements into a structure from the Materials Project or the Crystallography Open Database and relaxing it with the learned potential PET-OMat"}, "ground_state": {"method": "r²SCAN", "program": "dft", "energy_above_hull_meV_per_atom": 0, "magnetic_order": "none"}, "notes_on_the_results": {"notes": ["The density has maxima away from the nuclei, whose 0.38 electrons per formula unit belong to no atom.", "Those maxima are faint: on the way to a nearby nucleus the density falls by at most 0.39%. The charges of a formula unit's atoms add up to the electrons outside the atoms, and so depend on them too.", "No other run in this record confirms LAPW's figures."]}, "run_times": {"this_property": ["r²SCAN single point with Bader charges (12 atoms, 484 k-points): 60 s on 4 vCPUs (AMD EPYC).", "r²SCAN all-electron LAPW single point with Bader charges (12 atoms, 484 k-points): 6.1 min on 4 vCPUs (Intel Xeon).", "Together these used 28 vCPU-minutes."]}}